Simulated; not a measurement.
{"formula": "AcCoF6", "space_group": "C2/m", "property": "band gap", "method": {"name": "HSE06, without phonons or spin–orbit coupling, but for the values that name the coupling", "program": "dft", "known_error": "In our tests on 44 magnetic insulators of 3d metals, HSE06 missed the measured gap, mostly an edge of absorption, by 0.7 eV on average, and was usually too wide."}, "notes": ["Whether the gap is direct is judged in the zone of the magnetic cell, which is 4 times as large as the crystal's primitive cell and folds its bands.", "Excitations within a partly filled d shell can absorb light far below this gap.", "That is with the moments along c, and is only an estimate, since a magnet's band edges may be other states in the two methods.", "The remaining notes are on the crystal's structure and ground state.", "r²SCAN+U can choose the wrong magnetic order, or give one to a crystal that really has none."], "values": {"band_gap_eV": 4.22, "gap_type": "indirect", "least_direct_gap_eV": 4.26, "band_gap_with_spin_orbit_eV": 4.21, "sizes_of_the_largest_moments_within_atomic_spheres_μB": {"Co": 3.18, "F": 0.13}}, "structure": {"cell": {"a": 6.096, "b": 7.077, "c": 4.898, "beta": 102}, "sites": [["Co", "2a", 0, 0, 0], ["Ac", "2d", 0, 0.5, 0.5], ["F", "4i", 0.2876, 0, 0.9324], ["F", "8j", 0.1121, 0.1815, 0.2914]], "relaxed_in": "r²SCAN+U (U = 2.3 eV on Co)", "starting_structure": "a calculated one from the Alexandria database"}, "ground_state": {"method": "r²SCAN+U", "program": "dft", "energy_above_hull_meV_per_atom": 15, "band_gap_eV": 2.63, "band_gap_with_spin_orbit_eV": 2.62, "magnetic_order": "antiferromagnetic"}, "notes_on_the_results": {"notes": ["The gap with spin–orbit coupling is HSE06's, less the 0.01 eV that the coupling takes from the gap in r²SCAN+U on this structure."]}, "run_times": {"this_property": ["HSE06 single point with band energies (32 atoms, 12 k-points, bands at 2 k-points, spin-polarised): 66 s on 32 vCPUs (Intel Xeon)."]}}